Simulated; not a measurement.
{"formula": "ZnSn(SO4)3", "space_group": "R3c", "property": "lattice thermal conductivity", "of": {"temperature_K": 300}, "method": {"name": "harmonic phonons by finite displacements in r²SCAN", "program": "Our DFT code for the forces and phonopy 4.13 for the interpolation, with our own scripts for the force constants and sums", "known_error": "In our tests of r²SCAN, 11 of 136 crystals with a measured structure had an imaginary mode, and in 7 crystals whose lowest mode was at 20i to 73i cm⁻¹, VASP's lay within 9 cm⁻¹ of it."}, "notes": ["The values leave out spin–orbit coupling.", "The remaining notes are on the crystal's structure and ground state.", "The gap in r²SCAN is typically 20 to 30% too narrow, by our tests."], "caution": "Some of these results are doubtful; see the notes after them.", "values": {"conductivity_W_per_m_K": null}, "structure": {"cell": {"a": 8.651, "c": 21.581}, "sites": [["Zn", "6a", 0, 0, -0.0067], ["Sn", "6a", 0, 0, 0.21], ["S", "18b", -0.0027, 0.2907, 0.1023], ["O", "18b", 0.0138, 0.1872, 0.7705], ["O", "18b", -0.0103, 0.1891, 0.0482], ["O", "18b", 0.1477, 0.4526, 0.8277], ["O", "18b", 0.161, 0.4606, 0.1048]], "relaxed_in": "r²SCAN", "starting_structure": "a calculated one from the Materials Project"}, "ground_state": {"method": "r²SCAN", "program": "our DFT code", "energy_above_hull_meV_per_atom": 0, "magnetic_order": "none"}, "notes_on_the_results": {"notes": ["No conductivity was calculated, since the Boltzmann equation needs every phonon to be real.", "There are imaginary modes at 3 of the 4 wavevectors that were calculated. The lowest calculated mode is 56i cm⁻¹ at Γ. It has 99% of its kinetic energy on O, and moves the atoms mostly perpendicular to c. O moves furthest. So the crystal would distort at 0 K, unless zero-point motion prevents it. Heat can make such a structure stable, which harmonic phonons can't show."]}, "run_times": {"this_property": ["Our DFT code, r²SCAN single point (34 atoms, 4×4×4 k-mesh): 66 s on 4 vCPUs (AMD EPYC).", "Our DFT code, r²SCAN single point, 153 runs: from 17 s (34 atoms, 4×4×4 k-mesh) to 79 s (68 atoms, 32 k-points) on 16 vCPUs, summing to 1.8 h.", "Our DFT code, r²SCAN DFPT permittivity and Born charges with their ground state (34 atoms, 3×3×3 k-mesh, further k-points of its own for the field's response): 93 s on 4 vCPUs (Intel Xeon 6975P-C).", "phonopy, phonon spectrum and thermal properties from given force constants (34 atoms): 9 s on 4 vCPUs (AMD EPYC).", "phonopy, phonon density of states from given force constants (34 atoms): 4 s on 4 vCPUs (AMD EPYC).", "Together these used 29 vCPU-hours."]}}